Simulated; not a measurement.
{"series": "decomposition of an adsorbed fragment, as the crystal changes (reaction: GaCH₃* → Ga* + CH₃*; face: (001)-2×1; cover of the other sites: none; strain: that of growth on Si; bridging the two atoms of one dimer (Si and Si))", "what_changes": "the crystal", "about": "These values are gathered from the members' own records, and the series may have further members that aren't given here. A pair of members is compared in the methods that have both. The methods disagree on it if two put it in opposite orders, each by more than any stated margin, and it's otherwise too close to tell if one is within that margin. Signs are counted likewise. A percentage is null where the mean size is within the margin. Agreement between methods doesn't show that they're right.", "quantities": [{"quantity": "the reaction energy, in eV", "methods_and_checks": ["Plane-wave PAW DFT on slabs in the DFT code, with no zero-point terms. A learned potential proposed the structures, r²SCAN+rVV10 converged them, and any other method is a single point on those. This sort of step missed our check against measurements. Against a barrier that we estimated from the measured lifetime of SiH₃ on Si(001) and an assumed prefactor, with zero-point terms added and the lowest of our mechanisms, r²SCAN+rVV10 was 0.34 eV too low (36% of its size). On the same structures the error was 0.34 eV (37%) in HSE06-D3(BJ), 0.53 eV (56%) in rev-vdW-DF2, 0.40 eV (43%) in RPBE. RPBE has no dispersion term, so can put a state that dispersion binds, as it does a large adsorbed molecule, far too high. The methods' agreement is therefore also counted without it."], "members": [{"member": "Si", "note": "Its own record lists a doubt. ", "r²SCAN+rVV10": -1.22, "HSE06-D3(BJ)": -1.24, "rev-vdW-DF2": -1.32, "RPBE": -1.08}, {"member": "Si₀.₅Ge₀.₅", "note": "Its own record lists a doubt. ", "r²SCAN+rVV10": -1.05, "HSE06-D3(BJ)": -1.16, "rev-vdW-DF2": -1.27, "RPBE": -0.98}], "agreement": {"margin": 0.03, "all methods but RPBE": {"on_each_member's_sign": {"agree": 2, "disagree": 0}, "on_each_pair's_order": {"agree": 1, "disagree": 0}}, "all methods": {"on_each_member's_sign": {"agree": 2, "disagree": 0}, "on_each_pair's_order": {"agree": 1, "disagree": 0}}, "HSE06-D3(BJ) against r²SCAN+rVV10": {"on_each_member's_sign": {"agree": 2, "disagree": 0}, "on_each_pair's_order": {"agree": 1, "disagree": 0}, "mean_difference": -0.065, "mean_absolute_difference_as_percent_of_the_mean_size": 5.7, "mean_absolute_difference_in_changes_between_members_as_percent_of_their_mean_size": 52.9}, "rev-vdW-DF2 against r²SCAN+rVV10": {"on_each_member's_sign": {"agree": 2, "disagree": 0}, "on_each_pair's_order": {"agree": 1, "disagree": 0}, "mean_difference": -0.16, "mean_absolute_difference_as_percent_of_the_mean_size": 14.1, "mean_absolute_difference_in_changes_between_members_as_percent_of_their_mean_size": 70.6}, "RPBE against r²SCAN+rVV10": {"on_each_member's_sign": {"agree": 2, "disagree": 0}, "on_each_pair's_order": {"agree": 1, "disagree": 0}, "mean_difference": 0.105, "mean_absolute_difference_as_percent_of_the_mean_size": 9.3, "mean_absolute_difference_in_changes_between_members_as_percent_of_their_mean_size": 41.2}}}]}